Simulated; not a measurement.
{"material": "amorphous SiO₂/largely crystalline HfO₂ with an oxide layer of 75% Li and 25% Th", "family": "dipole layers between amorphous silica and largely crystalline hafnia", "design": {"dopant": "Th", "codopant": "Li", "share": 75}, "added_cations_1e14_per_cm2": {"Li": 5.44, "Th": 1.81}, "method": "Learned potentials made this structure. NEP89 quenched the two films, and PET-MAD relaxed them, and then, with every mass set to 25 u, melted the middle of the stack at 5000 K, held it at 3200 K for 4.5 ps, cooled it to 1400 K in 9 ps and then to 100 K, and relaxed it. r²SCAN at 500 eV (PAW, Γ point, dipole correction) then relaxed it for up to 12 steps, towards 0.12 eV/Å. Atoms tagged 0 stayed where the potentials put them, and those tagged 2 moved as one body. The undoped stacks' and crystalline oxides' values were calculated beforehand in the DFT code, with the same PAW files. A threshold shift is the vacuum step of a blank, which is the same stack with a layer of HfO₂, less this stack's.", "check_against_measurements": "This method missed its check: for six elements, differences between mean shifts were 0.32 V off, where 0.25 was allowed and predicting no change gives 0.44. That supports a large change's direction, and not its size. The other quantities are unchecked. No measured shift was compared for Li. No measured shift was compared for Th.", "limits": "There is no silicon channel, gate metal or fixed charge, and the layer was put at the interface by hand. The potentials have no explicit long-range electrostatics. PET-MAD's energies favour large dipoles more than r²SCAN's do, so it probably exaggerates differences between layers. The slab's free faces can set its gap. The melt's height is fixed by an assumed volume for each oxide, which the added thickness mostly repeats.", "note": "This is one small glass. Its step scatters from glass to glass by 0.6 to 1.2 V, depending on the layer, so only the mean of many is a prediction. A state's shares are as the DFT code divides it among the atoms, and another division would give other shares.", "zero_of_the_shifts": "The blank only adds HfO₂ to HfO₂, which should shift nothing, yet its vacuum step lies 0.26 ± 0.05 V from that of the stack with no layer, for an unknown cause. So the zero of these shifts is unsure by about that much, and those from the blank were mostly more negative than the measured ones.", "threshold_shift_of_all_cells_V": {"mean": -0.895, "standard_error": 0.072, "cells": 128, "mean_from_the_stack_with_no_layer": -0.631}, "r2SCAN": {"vacuum_step_hafnia_less_silica_eV": 0.168, "slab_gap_eV": 3.928, "highest_filled_state_shares": {"Si": 0.04, "O": 0.93, "Hf": 0.0, "Li": 0.02, "Th": 0.0}, "lowest_empty_state_shares": {"Si": 0.24, "O": 0.66, "Hf": 0.01, "Li": 0.05, "Th": 0.04}, "threshold_shift_V": -1.586, "largest_force_left_eV_per_angstrom": 0.454, "dopants": {"Li": {"effective_coordination_number": 2.75, "oxygen_bond_angstrom": 1.898, "share_of_its_oxygens_on_Si": 0.53, "share_of_its_oxygens_on_Hf": 0.59}, "Th": {"effective_coordination_number": 5.24, "oxygen_bond_angstrom": 2.335, "share_of_its_oxygens_on_Si": 0.45, "share_of_its_oxygens_on_Hf": 0.64}}, "Si_O_Si_bridges": 43, "oxygens_on_one_Si": 10, "O_O_bonds": 0}, "structure_from_the_learned_potentials": {"cell_angstrom": [10.5, 10.5, 28.0], "elements": "Si O O Si Si Si Si O O Si Si O Si O O O O O O Si O O Si O O O O Si O Si O Si O O O O O O Si O O O Si O Si O Si Si O Si O Si Si O O Si O O O O O O O Si O Si O O O O O O O O O Hf Hf Hf O O O Hf O Hf O Hf O Hf Hf Hf O O O Hf O O Hf Hf O O Hf Hf O O O Hf O O Hf O O Hf O O O O O Hf Hf O O Hf O O Hf O O Hf Hf O O O O O O O O O O O Hf O O O Li Li O O Li Li Li O Th O O Th Li O O", "tags": "000110000011010101110110011001011111011101001111100011011110010010101010121212222212222122112112112121211122111211212122112212222111211211211122111111111111111", "positions_angstrom": [[0.76, 0.581, 5.912], [4.452, 4.374, 8.078], [8.65, 3.185, 6.801], [3.492, 3.438, 12.24], [9.588, 5.04, 10.5], [4.683, 7.5, 6.611], [5.706, 1.906, 6.004], [0.191, 9.733, 6.618], [2.17, 0.05, 5.259], [8.631, 1.666, 6.212], [8.422, 7.546, 11.551], [4.534, 7.924, 10.413], [9.533, 9.768, 7.761], [1.415, 2.108, 14.822], [4.379, 6.017, 5.998], [9.314, 3.892, 11.609], [1.183, 1.844, 6.837], [9.135, 1.891, 9.751], [8.372, 6.105, 10.757], [8.757, 0.384, 13.07], [5.341, 3.475, 5.739], [5.783, 9.963, 9.188], [5.951, 3.678, 14.197], [3.704, 10.429, 7.514], [3.813, 7.754, 7.967], [2.586, 10.036, 11.852], [0.48, 5.834, 10.828], [9.352, 4.511, 7.404], [2.787, 3.875, 6.101], [1.247, 3.686, 14.339], [4.206, 8.718, 5.621], [8.948, 3.497, 13.107], [10.201, 10.024, 9.189], [7.491, 3.968, 13.664], [9.01, 1.939, 13.451], [7.192, 0.062, 13.339], [7.197, 1.58, 5.461], [7.133, 8.532, 11.162], [3.258, 4.309, 9.211], [8.41, 7.344, 13.162], [8.646, 0.603, 7.454], [3.671, 3.84, 10.679], [1.56, 3.396, 7.048], [2.054, 3.38, 8.593], [3.269, 7.396, 9.435], [4.034, 9.915, 14.268], [0.852, 7.413, 11.234], [2.675, 0.889, 11.013], [1.911, 8.009, 10.054], [7.62, 7.162, 7.76], [9.89, 1.242, 5.218], [4.726, 0.668, 8.544], [6.049, 8.479, 9.942], [1.179, 1.257, 10.514], [8.622, 8.436, 7.757], [10.098, 0.788, 10.266], [6.754, 7.236, 9.135], [3.809, 1.114, 9.793], [4.883, 3.82, 12.951], [9.582, 4.357, 9.001], [0.354, 4.46, 6.769], [9.884, 8.124, 11.13], [4.675, 0.869, 5.284], [4.265, 4.461, 6.453], [9.458, 0.162, 11.641], [3.661, 10.243, 5.889], [2.9, 5.846, 9.423], [8.454, 5.859, 7.176], [10.128, 4.074, 14.104], [5.608, 1.663, 7.621], [3.24, 1.848, 12.214], [6.298, 7.531, 6.873], [4.824, 6.847, 17.06], [6.656, 1.585, 22.779], [10.273, 1.581, 19.084], [5.217, 1.584, 21.254], [5.773, 0.128, 14.814], [10.473, 5.079, 21.249], [6.33, 10.332, 20.967], [9.1, 5.078, 22.718], [3.804, 6.839, 20.774], [10.468, 1.583, 21.251], [0.898, 8.516, 15.329], [5.215, 8.585, 21.259], [3.802, 10.337, 20.771], [7.803, 10.332, 22.351], [9.062, 3.323, 20.766], [3.563, 6.813, 18.684], [7.806, 6.831, 22.352], [7.806, 3.328, 22.349], [7.071, 9.193, 15.632], [2.132, 6.804, 17.159], [3.844, 8.589, 22.731], [1.081, 5.003, 17.415], [7.648, 5.12, 18.865], [9.056, 6.833, 20.767], [3.737, 10.381, 18.553], [8.903, 10.41, 18.708], [1.404, 8.584, 22.779], [10.193, 5.13, 19.003], [2.553, 6.833, 22.356], [8.74, 3.342, 18.547], [6.339, 3.332, 20.958], [10.212, 3.293, 17.087], [2.419, 1.43, 18.863], [3.607, 3.243, 18.743], [1.089, 3.331, 20.958], [6.661, 5.08, 22.779], [1.019, 1.565, 17.401], [7.77, 1.5, 18.491], [7.439, 6.789, 16.883], [2.555, 3.331, 22.353], [2.445, 5.047, 18.906], [5.015, 8.588, 19.076], [1.082, 6.833, 20.965], [7.733, 8.721, 18.532], [1.08, 10.334, 20.965], [8.798, 6.796, 18.594], [2.551, 10.334, 22.355], [9.096, 8.583, 22.722], [10.07, 6.926, 16.986], [6.135, 8.419, 17.321], [3.846, 1.584, 22.728], [3.811, 3.33, 20.77], [6.161, 5.002, 17.285], [6.331, 6.834, 20.968], [1.409, 5.081, 22.779], [10.467, 8.584, 21.251], [5.222, 5.081, 21.255], [2.535, 8.682, 18.788], [5.524, 4.802, 15.258], [10.252, 8.532, 19.092], [9.052, 10.334, 20.765], [4.964, 5.155, 19.098], [4.908, 1.528, 19.17], [6.656, 8.582, 22.782], [1.731, 4.831, 15.387], [10.12, 10.309, 17.103], [1.403, 1.587, 22.78], [7.585, 3.624, 16.881], [1.041, 8.609, 17.411], [5.149, 10.278, 16.934], [3.849, 5.082, 22.724], [9.096, 1.578, 22.724], [6.1, 1.867, 17.711], [3.259, 8.38, 11.928], [1.591, 7.701, 12.625], [5.72, 2.145, 14.773], [7.704, 1.632, 8.863], [3.73, 3.256, 15.866], [8.956, 3.47, 15.692], [2.23, 3.223, 17.216], [1.81, 10.122, 14.112], [4.905, 3.347, 17.286], [9.717, 10.013, 14.074], [9.03, 8.088, 15.103], [3.095, 6.242, 15.545], [2.181, 4.013, 13.009], [2.202, 10.396, 16.812]]}, "structure_after_r2SCAN": {"cell_angstrom": [10.5, 10.5, 28.0], "elements": "Si O O Si Si Si Si O O Si Si O Si O O O O O O Si O O Si O O O O Si O Si O Si O O O O O O Si O O O Si O Si O Si Si O Si O Si Si O O Si O O O O O O O Si O Si O O O O O O O O O Hf Hf Hf O O O Hf O Hf O Hf O Hf Hf Hf O O O Hf O O Hf Hf O O Hf Hf O O O Hf O O Hf O O Hf O O O O O Hf Hf O O Hf O O Hf O O Hf Hf O O O O O O O O O O O Hf O O O Li Li O O Li Li Li O Th O O Th Li O O", "tags": "000110000011010101110110011001011111011101001111100011011110010010101010121212222212222122112112112121211122111211212122112212222111211211211122111111111111111", "positions_angstrom": [[0.76, 0.581, 5.912], [4.452, 4.374, 8.078], [8.65, 3.185, 6.801], [3.646, 3.548, 12.237], [9.694, 5.063, 10.459], [4.683, 7.5, 6.611], [5.706, 1.906, 6.004], [0.191, 9.733, 6.618], [2.17, 0.05, 5.259], [8.631, 1.666, 6.212], [8.498, 7.551, 11.58], [4.603, 7.921, 10.414], [9.533, 9.768, 7.761], [1.728, 2.591, 14.89], [4.379, 6.017, 5.998], [9.733, 3.87, 11.532], [1.183, 1.844, 6.837], [9.205, 1.866, 9.723], [8.467, 6.079, 10.827], [9.158, 0.567, 13.078], [5.341, 3.475, 5.739], [5.815, 9.945, 9.156], [6.329, 3.873, 14.055], [3.704, 10.429, 7.514], [3.813, 7.754, 7.967], [2.664, 10.146, 11.916], [0.57, 5.897, 10.596], [9.352, 4.511, 7.404], [2.787, 3.875, 6.101], [1.493, 4.124, 14.303], [4.206, 8.718, 5.621], [9.276, 3.624, 13.034], [10.231, 9.997, 9.174], [7.753, 4.084, 13.278], [9.469, 2.111, 13.522], [7.577, 0.342, 13.172], [7.197, 1.58, 5.461], [7.224, 8.541, 11.136], [3.274, 4.312, 9.217], [8.501, 7.404, 13.182], [8.646, 0.603, 7.454], [3.798, 3.837, 10.649], [1.56, 3.396, 7.048], [2.054, 3.38, 8.593], [3.334, 7.402, 9.46], [4.479, 10.427, 14.172], [0.905, 7.39, 11.21], [2.748, 0.951, 11.002], [2.015, 8.07, 10.119], [7.62, 7.162, 7.76], [9.89, 1.242, 5.218], [4.726, 0.668, 8.544], [6.108, 8.476, 9.949], [1.34, 1.276, 10.29], [8.622, 8.436, 7.757], [10.245, 0.814, 10.196], [6.787, 7.205, 9.147], [3.943, 1.153, 9.853], [5.057, 3.814, 12.965], [9.582, 4.357, 9.001], [0.354, 4.46, 6.769], [9.954, 8.137, 11.144], [4.675, 0.869, 5.284], [4.265, 4.461, 6.453], [9.862, 0.27, 11.673], [3.661, 10.243, 5.889], [2.948, 5.857, 9.449], [8.454, 5.859, 7.176], [10.361, 4.369, 14.03], [5.608, 1.663, 7.621], [3.131, 1.988, 12.251], [6.298, 7.531, 6.873], [5.608, 7.26, 16.999], [7.386, 2.047, 22.65], [10.986, 2.037, 18.975], [5.948, 2.046, 21.125], [6.274, 0.413, 14.732], [11.203, 5.541, 21.12], [7.06, 10.795, 20.838], [9.831, 5.54, 22.589], [4.534, 7.301, 20.645], [11.198, 2.045, 21.122], [1.61, 8.87, 15.165], [5.945, 9.047, 21.13], [4.532, 10.799, 20.642], [8.533, 10.794, 22.223], [9.792, 3.786, 20.637], [4.268, 7.263, 18.533], [8.536, 7.294, 22.223], [8.536, 3.791, 22.221], [7.65, 9.482, 15.459], [2.822, 7.256, 16.993], [4.575, 9.051, 22.602], [1.738, 5.508, 17.337], [8.336, 5.574, 18.726], [9.786, 7.296, 20.638], [4.476, 10.854, 18.45], [9.642, 10.863, 18.578], [2.134, 9.046, 22.65], [10.889, 5.6, 18.916], [3.283, 7.296, 22.227], [9.409, 3.783, 18.462], [7.069, 3.794, 20.829], [10.862, 3.754, 17.033], [3.143, 1.919, 18.678], [4.293, 3.727, 18.615], [1.82, 3.793, 20.83], [7.392, 5.542, 22.65], [1.706, 2.084, 17.27], [8.48, 1.924, 18.357], [8.184, 7.199, 16.723], [3.285, 3.794, 22.224], [3.142, 5.532, 18.808], [5.729, 9.06, 18.97], [1.812, 7.296, 20.837], [8.477, 9.16, 18.384], [1.81, 10.797, 20.836], [9.502, 7.238, 18.5], [3.281, 10.797, 22.226], [9.827, 9.046, 22.593], [10.772, 7.365, 16.902], [6.85, 8.841, 17.222], [4.576, 2.046, 22.599], [4.541, 3.792, 20.641], [6.84, 5.426, 17.147], [7.061, 7.297, 20.839], [2.139, 5.543, 22.65], [11.197, 9.046, 21.122], [5.952, 5.543, 21.126], [3.252, 9.159, 18.6], [6.082, 5.087, 15.069], [10.984, 9.004, 18.958], [9.782, 10.796, 20.636], [5.673, 5.592, 18.974], [5.638, 1.983, 19.034], [7.387, 9.045, 22.653], [1.857, 5.381, 15.235], [10.867, 10.812, 16.97], [2.134, 2.049, 22.651], [8.242, 4.016, 16.773], [1.739, 9.067, 17.278], [5.813, 10.655, 16.824], [4.58, 5.545, 22.595], [9.826, 2.041, 22.596], [6.82, 2.349, 17.515], [3.125, 8.428, 11.912], [1.63, 7.448, 12.627], [6.268, 2.397, 14.764], [7.706, 1.489, 8.987], [4.43, 4.11, 15.792], [9.583, 3.544, 15.666], [2.922, 3.785, 17.03], [2.315, 10.752, 14.226], [5.594, 3.805, 17.179], [10.08, 10.193, 14.098], [9.548, 8.2, 14.948], [2.339, 7.2, 14.835], [2.413, 4.325, 12.953], [2.864, 10.894, 16.6]]}, "run_times": ["melt and quench of 2 cells with the learned potential PET-MAD, 64 runs (159 atoms): 2,558 to 6,768 s each on 4 vCPUs (AMD EPYC, Intel Xeon).", "r²SCAN relaxation, 128 runs (159 atoms): 116 to 1,027 s each on 16 vCPUs (AMD EPYC, Intel Xeon).", "HSE06 single point, 4 runs (159 atoms): 545 to 753 s each on 16 vCPUs (Intel Xeon)."]}